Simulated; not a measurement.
{"formula": "In2SnSiP4", "space_group": "Fmm2", "property": "lattice thermal conductivity", "of": {"temperature_K": 600}, "method": {"name": "the phonons' Boltzmann equation with three-phonon, four-phonon and isotope scattering but none by electrons, and wave-like tunnelling between branches, on forces from r²SCAN", "program": "The DFT code, phono3py 4.13 and FourPhonon 1.3, with our own scripts for the force constants", "known_error": "In our test on six metals, against the lattice's part in published calculations that have the electrons' scattering, three came within 15% and three were about 2 to 4 times too high, and four carbides and nitrides that we checked for their high values were 4 to 9 times too high."}, "notes": ["Sn and Si are ordered here on sites with like surroundings, over which a real sample may mix them at random. The conductivity is the ordered model's. Scattering by disorder is left out, so the disordered alloy's may be several times lower, above all where it mixes unlike masses.", "The conductivity is a mean over directions, for the perfect lattice as it is at 0 K, whether or not that survives to this temperature.", "The force constants were fitted to the forces in 178 randomly displaced supercells, without the long-range forces of Born charges, which need a gap.", "In r²SCAN the crystal has no gap, or one of under 0.1 eV. Heat that electrons carry, which is most of a good metal's, is left out, and so is their scattering of phonons. In our test, InAs, InSb and black phosphorus, whose calculated gaps are under 0.1 eV, came within 13% of their measured conductivities. Cu, TiC and θ-TaN came within 15% of the lattice's part in published calculations that have that scattering, but W was 4 times as high. Al was about 2 to 3.5 times as high as published even without it. TiN, HfN, TaC and NbC, which were checked for their high values, were 4 to 9 times as high as published lattice parts.", "The strongest bonds set the cubic forces' share, which says little of a loosely held atom.", "The carriers' medians are weighted by the heat that each mode carries, and that of the free path needn't be the product of the other two. These medians follow whichever modes still carry the heat, so more scattering can raise them.", "Branches are counted from the lowest at each wavevector.", "The phonons' mesh has 1,372 wavevectors, and a listed mode's share of the heat is that of all its equivalent wavevectors together. The modes nearest Γ also stand for the longer waves that the mesh misses, so their shares, and those of the lowest frequencies, depend on the mesh. The four-phonon rates are sampled at random, so the lifetime and share of a mode that is scattered mostly that way can be far off.", "Tunnelling between branches is in the conductivity, and is left out of the shares of the heat and of the medians.", "An element's sites are numbered in the order in which the structure lists them.", "The heat capacity and the diffusivity too are the vibrations' alone.", "The supercells' electrons are smeared by 0.2 eV, which weakens any anomaly that comes from the Fermi surface.", "Wavevectors q are in the reciprocal axes of the conventional cell.", "The values leave out spin–orbit coupling.", "The remaining notes are on the crystal's structure and ground state.", "r²SCAN puts grey tin, the reference for Sn, about 0.1 eV per atom too far below white tin, the metal (against the real difference in Mehl et al., arXiv:2010.07168). So a metal's formation energy can be about 0.1 eV too high for each Sn atom, as our fit to measured intermetallics also finds, with a wide scatter. That changes its energy above the hull only where elemental Sn is a competing phase."], "caution": "Some of these results are doubtful; see the notes after them.", "structure": {"cell": {"a": 7.912, "b": 9.276, "c": 10.29}, "sites": [["In", "8b", 0.25, 0.25, 0], ["Sn", "4a", 0, 0, 0.2132], ["Si", "4a", 0, 0, 0.7509], ["P", "8c", 0, 0.2145, 0.6532], ["P", "8d", 0.235, 0, 0.8783]], "relaxed_in": "r²SCAN", "starting_structure": "a calculated one from the Alexandria database"}, "values": {"conductivity_W_per_m_K": 3.7, "conductivity_by_axis_W_per_m_K": {"a": 4.1, "b": 3.9, "c": 3.1}, "isotopically_pure_conductivity_W_per_m_K": 3.7, "conductivity_in_100_nm_grains_W_per_m_K": 2.2, "conductivity_by_axis_within_one_100_nm_grain_W_per_m_K": {"a": 2.4, "b": 2.3, "c": 1.9}, "frequency_below_which_heat_is_carried_in_100_nm_grains_cm-1": {"50%": 48, "90%": 96}, "percent_of_heat_by_the_lowest_three_branches_in_100_nm_grains": 70, "lattice_thermal_diffusivity_mm2_per_s": 2.2, "isochoric_heat_capacity_MJ_per_m3_K": 1.7, "heat_carriers": {"median_free_path_nm": 61, "median_speed_km_per_s": 2.4, "median_lifetime_ps": 23, "percent_of_heat_capacity_that_carries_half_the_heat": 0.63}, "frequency_below_which_heat_is_carried_cm-1": {"50%": 38, "90%": 81}, "percent_of_heat_by_frequency_cm-1": {"0 to 20": 16, "20 to 40": 38, "40 to 60": 26, "60 to 80": 10, "80 to 100": 5, "100 to 120": 3, "over 120": 2}, "percent_of_heat_by_branch": {"1": 32, "2": 25, "3": 23, "4": 6, "5": 3, "6": 2, "7 to 24": 8}, "modes_that_carry_the_most_heat": [{"branch": 3, "at": "q = (1/7, 0, 0)", "equivalent_wavevectors": 2, "frequency_cm-1": 28, "speed_km_per_s": 4.4, "lifetime_ps": 81, "percent_of_heat": 3.0}, {"branch": 3, "at": "q = (0, 0, 1/7)", "equivalent_wavevectors": 2, "frequency_cm-1": 17, "speed_km_per_s": 3.8, "lifetime_ps": 140, "percent_of_heat": 2.6}, {"branch": 3, "at": "q = (1/7, 1/7, 1/7)", "equivalent_wavevectors": 8, "frequency_cm-1": 45, "speed_km_per_s": 4.7, "lifetime_ps": 23, "percent_of_heat": 2.6}, {"branch": 3, "at": "q = (1/7, 1/7, 0)", "equivalent_wavevectors": 4, "frequency_cm-1": 38, "speed_km_per_s": 4.7, "lifetime_ps": 37, "percent_of_heat": 2.5}, {"branch": 1, "at": "q = (1/7, 1/7, 1/7)", "equivalent_wavevectors": 8, "frequency_cm-1": 21, "speed_km_per_s": 2.6, "lifetime_ps": 63, "percent_of_heat": 2.2}, {"branch": 3, "at": "q = (0, 1/7, 1/7)", "equivalent_wavevectors": 4, "frequency_cm-1": 38, "speed_km_per_s": 5.4, "lifetime_ps": 28, "percent_of_heat": 2.1}, {"branch": 1, "at": "q = (0, 1/7, 0)", "equivalent_wavevectors": 2, "frequency_cm-1": 13, "speed_km_per_s": 2.5, "lifetime_ps": 210, "percent_of_heat": 2.1}, {"branch": 3, "at": "q = (1/7, 0, 1/7)", "equivalent_wavevectors": 4, "frequency_cm-1": 35, "speed_km_per_s": 4.4, "lifetime_ps": 37, "percent_of_heat": 2.1}], "heat_capacity_weighted_anharmonic_linewidth_percent_of_frequency": 2.6, "cubic_forces_at_classical_thermal_displacements_percent_of_harmonic": 26, "four_phonon_percent_of_heat_carrying_phonons_scattering": 16, "tunnelling_percent_of_conductivity": 3}, "ground_state": {"method": "r²SCAN", "program": "dft", "energy_above_hull_meV_per_atom": 93, "magnetic_order": "none"}, "notes_on_the_results": {"notes": ["The conductivity would be 20% higher without four-phonon scattering, and unchanged in the relaxation-time approximation.", "Our own correction for the longest sound waves, which phono3py's mesh samples poorly, gives 14% of the conductivity.", "The grains' walls are taken to scatter every phonon. The conductivity in grains includes 0.10 W/(m K) of tunnelling, which was calculated again with the walls' scattering added to the modes' widths. The values by axis within one grain include tunnelling.", "By the fitted force constants, the lowest optical mode at Γ is 58 cm⁻¹, moving the atoms mostly along a, with 51% of its kinetic energy on Sn, 34% on In and 15% on P (11% on P2); and the lowest mode of the waves that double the cell, at the zone-boundary point q = (1, 0, 0), is 21 cm⁻¹, moving the atoms mostly along c, with 66% of its kinetic energy on In and 22% on P (15% on P1). Under 40 cm⁻¹ the fit can be off by tens of cm⁻¹, and can hide a weak instability. A mode can be low because its atoms are heavy, so these shares needn't show which atom is held most loosely. But a separate calculation by frozen waves gave 9 cm⁻¹ for the lowest mode of the waves that double the cell. So at least one of the two calculations is off there, and the conductivity may be too.", "In its harmonic spectrum, by frozen waves, a mode at Γ or on the zone's boundary is too soft, beside the calculation's noise, to be sure of its frequency or that it's real."]}, "run_times": {"this_property": ["Drawing of randomly displaced supercells: 1 s on 4 vCPUs (Intel Xeon).", "r²SCAN single point, 182 runs: from 5 s (24 atoms, 36 k-points) to 63 s (40 atoms, 72 k-points) on 16 vCPUs, summing to 42 min.", "phono3py and FourPhonon, phonon Boltzmann transport with three-phonon scattering and randomly sampled four-phonon processes, after a fit of force constants to given forces (8 atoms, 1,372 three-phonon q-points): 3.6 min on 16 vCPUs (Intel Xeon).", "Together these used 12 vCPU-hours."]}}